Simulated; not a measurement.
{"formula": "ScRh4Ge6", "space_group": "I-42m", "property": "Bader charges", "method": {"name": "r²SCAN, with Bader's analysis of the density", "program": "our DFT code", "known_error": "In our tests on over 100 crystals, our DFT code's and VASP's mean charges of an element differed by 0.01 e in the median, and by about 0.3 e at most, in perchlorates, where our DFT code's match a calculation with all the electrons."}, "notes": ["Sites are numbered by element in the order of the structure's list, and are given only where an element's atoms differ by 0.05 e or more.", "A Bader charge is not an oxidation state: in a salt it's usually smaller, and in an alloy it also counts how the atoms share the space.", "Our own script averages the atoms' charges, and gives any maximum of the density on a bond between two like atoms of a non-metal or metalloid to those atoms.", "Electrons between the atoms, as in an electride, count as an atom's unless the density has a maximum there."], "values": {"mean_charges_e": {"Sc": 1.67, "Rh": -0.75, "Ge": 0.22}, "charges_of_unlike_sites_e": {"Ge1": 0.27, "Ge2": 0.2}, "mean_basin_volumes_Å3": {"Sc": 11.9, "Rh": 18.2, "Ge": 17.2}}, "structure": {"cell": {"a": 6.488, "c": 8.94}, "sites": [["Sc", "2a", 0, 0, 0], ["Rh", "8i", 0.1895, 0.1895, 0.4196], ["Ge", "4c", 0, 0.5, 0], ["Ge", "8i", 0.1586, 0.1586, 0.7032]], "relaxed_in": "r²SCAN", "starting_structure": "a calculated one from the Alexandria database"}, "ground_state": {"method": "r²SCAN", "program": "our DFT code", "energy_above_hull_meV_per_atom": 65, "magnetic_order": "none"}, "run_times": {"this_property": ["Our DFT code, r²SCAN single point with Bader charges (11 atoms, 8×8×8 k-mesh): 84 s on 4 vCPUs (Intel Xeon)."]}}